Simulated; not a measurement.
{"layers_of": "CHC", "formula": "C2H", "series": "Only the coverage changes.", "face": "Mo(321)", "about": "Part of a network of reactions for the thermal atomic layer deposition of Mo on itself. The slab was cut from the crystal at rev-vdW-DF2's lattice (a = 3.149 Å), and is 8.2 Å thick, with its lowest 45% of atoms held. It has narrow (110) terraces, between close-packed steps. In rev-vdW-DF2's tests of this slab with Cl, CO and an adatom, a finer k-mesh than the energies' moved an energy of adsorption by up to 0.02 eV (0.9%), a wider cell (where the site was the same) by 0.010 eV (0.5%), and more held layers by 0.007 eV (0.4%), where the percentages are of those energies' mean size.", "method": "Plane-wave PAW DFT in our DFT code. rev-vdW-DF2 made the structures and vibrations, from starts that learned potentials proposed, and r²SCAN+rVV10, optB88-vdW and RPBE are single points on those structures. optB88-vdW is close kin to rev-vdW-DF2, so their agreement shows little. RPBE has no dispersion, so it binds large fragments too weakly, to the slab and to each other. A star marks what is adsorbed. Energies are electronic, with no zero-point energy unless they say so. PET-MAD ran with D3 dispersion. The slab is Mo66, with its lowest 30 atoms held, in a cell of 1.11 nm² by 27.5 Å, with a dipole correction. Its k-mesh is 2×2 shifted for structures and 3×3 for energies, which are extrapolated from a Gaussian smearing of 0.2 eV. Each energy had a search for lower electronic states. rev-vdW-DF2's also tested for a magnet, and the other methods have spin only where it found one. Each layer is the lowest that was found with every copy whole and touching the slab, and with no atom of the slab over about 1.8 Å from its site. It has to repeat with the cell, so an order that doesn't fit is missed. Copies may not come within bonding distance, of about 1.25 single bonds, except by metal, Si or B atoms, or as bare P. Nothing here tests a layer against breaking up, or against a compound of the film.", "known_errors": ["Against 9 binding energies of H, O and small molecules on Ru, Rh and Ir, derived from measurements, the mean absolute error was 0.33 eV (29% of the mean size) in rev-vdW-DF2, 0.49 (43%) in r²SCAN+rVV10, 0.33 (29%) in optB88-vdW and 0.29 (25%) in RPBE. In rev-vdW-DF2, all of them were too strong. RPBE's error is mostly that of NH₃ and two alkanes, which it binds too weakly or not at all. In rev-vdW-DF2, 7 differences between them of over 0.2 eV (0.61 on average) were 25% off, and 100% had the right sign. So rev-vdW-DF2 missed our pass mark (0.2 eV and 25%, with differences under 50% off and 85% right in sign). Trends between faces are barely tested. No measured case had a halogen, a precursor or a large ligand, or was on Mo or a compound.", "Against the 7 densest layers seen in vacuum on Ru and Rh, the mean absolute error was 0.10 of a layer (17% of the mean size) in rev-vdW-DF2, 0.14 (23%) in r²SCAN+rVV10, 0.10 (17%) in optB88-vdW and 0.08 (14%) in RPBE. Ours end where one more molecule binds by under 30 kT, partly at assumed temperatures, and Cl's and Br's were 56% and 31% too dense in rev-vdW-DF2, though slow sticking may limit the measured ones. Against 2 measured falls of binding with coverage on Ru, the mean absolute error was 0.18 eV (41% of the mean size) in rev-vdW-DF2, 0.15 (34%) in r²SCAN+rVV10, 0.18 (40%) in optB88-vdW and 0.07 (16%) in RPBE. So rev-vdW-DF2 met our pass mark (20% in the layers, and 0.2 eV and 50% in the falls). No measured case was of a large ligand, or on Mo or a compound.", "For 42 random fragments and faces, a search twice as long from another seed differed by 0.010 eV a copy on average over 216 counts (4% of their mean change with coverage), and 0.24 at worst, where no atom of the slab had moved by over 0.8 Å. Where one had, it was 0.037 eV a copy on average over 69 counts (11% of their mean change with coverage), and 0.23 at worst.", "In 54 random cases with no spin in the narrower cells, VASP's r²SCAN+rVV10 gave the changes in a copy's mean energy with coverage within 0.011 eV of this program's on average (2.4% of their mean size), and 0.05 eV at worst."], "search": "At each count the learned potential PET-MAD began 48 to 96 relaxations, of ordered and random arrangements and of changes to the lowest. Another learned potential also ranked the lowest, with short anneals. DFT relaxed up to 4 of each count, and a lower one may exist.", "reaction": "2 CH4(g) → CHC* + 3.5 H2(g)", "how_to_read": "A further copy's energy is the mean for those added since the row before. Structures have z from the clean slab's highest atom. Distances between copies leave out H. Only the last listed copy vibrates, with everything else still, and it needn't be a typical one.", "clean_face_in_rev-vdW-DF2": {"sides_Å": [[9.96, 0.0], [-1.99, 11.18]], "repeats_of_its_smallest_cell": 6, "work_function_eV": 4.45, "highest_atoms_Å": "Mo 5.02 -0.02 -2.32; Mo 5.02 9.29 -2.31; Mo 3.02 1.84 -2.32; Mo 7.01 7.43 -2.32; Mo -0.96 5.56 -2.31; Mo 1.03 3.70 -2.32; Mo 6.00 2.38 -1.45; Mo 7.99 0.52 -1.45; Mo 4.01 4.24 -1.45; Mo 7.99 9.83 -1.45; Mo 0.03 7.97 -1.45; Mo 2.02 6.10 -1.45; Mo 0.97 10.40 -0.74; Mo 2.96 8.54 -0.74; Mo 0.97 1.08 -0.74; Mo 4.95 6.67 -0.74; Mo 6.94 4.81 -0.74; Mo 8.93 2.95 -0.74; Mo 3.97 10.88 0.00; Mo 5.96 9.02 0.00; Mo 3.96 1.57 0.00; Mo 7.95 7.16 0.00; Mo -0.02 5.30 0.00; Mo 1.97 3.43 0.00"}, "layers": [{"copies": 1, "per_nm²": 0.9, "each_further_copy_eV": {"rev-vdW-DF2": 1.12, "r²SCAN+rVV10": 1.26, "optB88-vdW": 1.23, "RPBE": 1.88, "range": "0.76 eV, 55% of their mean size (0.14 eV without RPBE)", "signs": "agree"}, "in_rev-vdW-DF2": {"copies_by_their_bonds": {"C to 3 Mo; C to 4 Mo": 1}, "bonds_to_the_slab_Å": {"C–Mo": "2.13 to 2.33"}, "mean_bader_charge_e": -1.43, "work_function_eV": 4.43, "largest_move_of_a_slab_atom_Å": 0.12, "the_last_copy's_wavenumbers_cm-1": "297 308 378 442 474 693 939 1116 2927", "structure_Å": "C 7.29 1.73 0.18; C 6.00 1.84 0.79; H 5.89 2.48 1.68"}}, {"copies": 3, "per_nm²": 2.7, "each_further_copy_eV": {"rev-vdW-DF2": 0.91, "r²SCAN+rVV10": 1.03, "optB88-vdW": 1.01, "RPBE": 1.63, "range": "0.72 eV, 63% of their mean size (0.12 eV without RPBE)", "signs": "agree"}, "mean_of_all_copies_eV": {"rev-vdW-DF2": 0.98, "r²SCAN+rVV10": 1.11, "optB88-vdW": 1.08, "RPBE": 1.71}, "in_rev-vdW-DF2": {"copies_by_their_bonds": {"C to 3 Mo; C to 4 Mo": 2, "C to 3 Mo (×2)": 1}, "bonds_to_the_slab_Å": {"C–Mo": "2.00 to 2.33"}, "to_the_nearest_other_copy_Å": "3.89 to 3.99", "mean_bader_charge_e": -1.43, "work_function_eV": 4.4, "largest_move_of_a_slab_atom_Å": 0.25, "the_last_copy_is_bonded": "C to 3 Mo (×2)", "the_last_copy's_wavenumbers_cm-1": "341 367 448 476 516 721 930 1208 2972", "structure_Å": "C 7.32 1.73 0.14; C 6.02 1.86 0.76; H 5.94 2.48 1.67; C 3.28 5.52 0.19; C 1.99 5.69 0.79; H 1.85 6.40 1.63; C 2.05 1.81 1.04; C 2.26 0.42 1.06; H 2.09 -0.20 1.95"}}, {"copies": 4, "per_nm²": 3.6, "each_further_copy_eV": {"rev-vdW-DF2": 1.15, "r²SCAN+rVV10": 1.3, "optB88-vdW": 1.25, "RPBE": 1.88, "range": "0.73 eV, 52% of their mean size (0.15 eV without RPBE)", "signs": "agree"}, "mean_of_all_copies_eV": {"rev-vdW-DF2": 1.02, "r²SCAN+rVV10": 1.16, "optB88-vdW": 1.13, "RPBE": 1.75}, "in_rev-vdW-DF2": {"copies_by_their_bonds": {"C to 3 Mo (×2)": 2, "C to 3 Mo; C to 4 Mo": 2}, "bonds_to_the_slab_Å": {"C–Mo": "1.98 to 2.33"}, "to_the_nearest_other_copy_Å": "2.91 to 3.91", "mean_bader_charge_e": -1.41, "work_function_eV": 4.42, "largest_move_of_a_slab_atom_Å": 0.28, "the_last_copy_is_bonded": "C to 3 Mo; C to 4 Mo", "the_last_copy's_wavenumbers_cm-1": "313 388 463 465 515 702 947 1130 2951", "structure_Å": "C 6.00 7.37 1.05; C 6.25 5.99 1.06; H 6.10 5.35 1.94; C 1.34 7.37 0.13; C 0.04 7.61 0.73; H -0.03 8.28 1.60; C 0.14 3.71 1.06; C 0.30 2.32 1.12; H 0.13 1.77 2.06; C 7.24 10.94 0.17; C 5.99 11.23 0.80; H 5.93 11.93 1.64"}}, {"copies": 5, "per_nm²": 4.5, "each_further_copy_eV": {"rev-vdW-DF2": 1.04, "r²SCAN+rVV10": 1.17, "optB88-vdW": 1.17, "RPBE": 1.87, "range": "0.83 eV, 63% of their mean size (0.13 eV without RPBE)", "signs": "agree"}, "mean_of_all_copies_eV": {"rev-vdW-DF2": 1.03, "r²SCAN+rVV10": 1.16, "optB88-vdW": 1.13, "RPBE": 1.78}, "in_rev-vdW-DF2": {"copies_by_their_bonds": {"C to 3 Mo; C to 4 Mo": 3, "C to 3 Mo (×2)": 2}, "bonds_to_the_slab_Å": {"C–Mo": "1.99 to 2.33"}, "to_the_nearest_other_copy_Å": "2.87 to 3.93", "mean_bader_charge_e": -1.42, "work_function_eV": 4.39, "largest_move_of_a_slab_atom_Å": 0.28, "the_last_copy_is_bonded": "C to 3 Mo; C to 4 Mo", "the_last_copy's_wavenumbers_cm-1": "304 387 465 473 530 702 955 1116 2949", "structure_Å": "C 5.99 7.42 1.06; C 6.22 6.03 1.11; H 6.05 5.46 2.04; C 1.32 7.40 0.15; C 0.02 7.64 0.72; H -0.08 8.31 1.59; C 5.29 3.45 0.12; C 4.03 3.68 0.76; H 3.99 4.33 1.66; C 0.06 3.72 1.06; C 0.26 2.33 1.12; H 0.06 1.76 2.04; C 7.28 10.96 0.18; C 6.02 11.26 0.79; H 5.95 11.99 1.61"}}, {"copies": 6, "per_nm²": 5.4, "each_further_copy_eV": {"rev-vdW-DF2": 1.24, "r²SCAN+rVV10": 1.4, "optB88-vdW": 1.36, "RPBE": 1.99, "range": "0.75 eV, 50% of their mean size (0.16 eV without RPBE)", "signs": "agree"}, "mean_of_all_copies_eV": {"rev-vdW-DF2": 1.06, "r²SCAN+rVV10": 1.2, "optB88-vdW": 1.17, "RPBE": 1.81}, "in_rev-vdW-DF2": {"copies_by_their_bonds": {"C to 3 Mo (×2)": 3, "C to 3 Mo; C to 4 Mo": 3}, "bonds_to_the_slab_Å": {"C–Mo": "1.99 to 2.34"}, "to_the_nearest_other_copy_Å": "2.85 to 2.90", "mean_bader_charge_e": -1.4, "work_function_eV": 4.33, "largest_move_of_a_slab_atom_Å": 0.24, "the_last_copy_is_bonded": "C to 3 Mo (×2)", "the_last_copy's_wavenumbers_cm-1": "324 360 450 474 529 719 949 1222 2950", "structure_Å": "C 6.00 7.43 1.06; C 6.23 6.04 1.12; H 6.07 5.46 2.04; C 1.30 7.22 0.14; C 0.03 7.54 0.74; H 0.01 8.22 1.61; C 5.29 3.48 0.12; C 4.02 3.79 0.74; H 4.01 4.46 1.61; C 0.04 3.69 1.08; C 0.27 2.31 1.13; H 0.09 1.73 2.05; C 9.31 -0.21 0.15; C 8.06 0.10 0.77; H 8.03 0.78 1.64; C 2.36 9.78 0.84; C 1.98 11.05 1.32; H 1.68 11.23 2.36"}}, {"copies": 8, "per_nm²": 7.2, "each_further_copy_eV": {"rev-vdW-DF2": 2.76, "r²SCAN+rVV10": 3.08, "optB88-vdW": 2.75, "RPBE": 3.5, "range": "0.75 eV, 25% of their mean size (0.33 eV without RPBE)", "signs": "agree"}, "mean_of_all_copies_eV": {"rev-vdW-DF2": 1.49, "r²SCAN+rVV10": 1.67, "optB88-vdW": 1.57, "RPBE": 2.23}, "in_rev-vdW-DF2": {"copies_by_their_bonds": {"C to 3 Mo (×2)": 2, "C to 3 Mo; C to 4 Mo": 2, "C to 2 Mo; C to 3 Mo": 2, "C to 2 Mo; C to 4 Mo": 1, "C to 3 Mo (×2); H to 1 Mo": 1}, "bonds_to_the_slab_Å": {"C–Mo": "1.98 to 2.66", "H–Mo": "2.04"}, "to_the_nearest_other_copy_Å": "2.85 to 3.15", "mean_bader_charge_e": -1.21, "work_function_eV": 4.15, "largest_move_of_a_slab_atom_Å": 0.45, "the_last_copy_is_bonded": "C to 3 Mo (×2); H to 1 Mo", "the_last_copy's_wavenumbers_cm-1": "330 384 444 459 559 733 1119 1187 2354", "structure_Å": "C -1.58 4.12 0.90; C -2.02 5.34 1.40; H -2.45 5.45 2.40; C 2.41 9.62 0.86; C 2.01 10.87 1.36; H 1.63 11.02 2.37; C -0.74 8.90 0.18; C -1.03 10.24 0.55; H -1.42 10.44 1.56; C 5.23 3.35 0.17; C 4.92 4.70 0.53; H 4.54 4.92 1.54; C 5.78 7.44 1.14; C 6.66 8.15 1.87; H 6.84 8.38 2.91; C 1.88 1.84 1.17; C 2.69 2.62 1.90; H 2.91 2.83 2.94; C 2.06 6.18 0.42; C 1.69 5.59 1.56; H 1.81 5.80 2.62; C 8.96 1.12 0.31; C 7.95 0.25 0.76; H 7.12 0.83 1.34"}}, {"copies": 10, "per_nm²": 9.0, "each_further_copy_eV": {"rev-vdW-DF2": 3.52, "r²SCAN+rVV10": 3.93, "optB88-vdW": 3.6, "RPBE": 4.41, "range": "0.89 eV, 23% of their mean size (0.41 eV without RPBE)", "signs": "agree"}, "mean_of_all_copies_eV": {"rev-vdW-DF2": 1.89, "r²SCAN+rVV10": 2.12, "optB88-vdW": 1.97, "RPBE": 2.67}, "in_rev-vdW-DF2": {"copies_by_their_bonds": {"C to 3 Mo (×2)": 4, "C to 3 Mo; C to 4 Mo": 4, "C to 1 Mo; C to 2 Mo": 2}, "bonds_to_the_slab_Å": {"C–Mo": "1.95 to 2.41"}, "to_the_nearest_other_copy_Å": "2.77 to 2.85", "mean_bader_charge_e": -1.13, "work_function_eV": 4.04, "largest_move_of_a_slab_atom_Å": 0.46, "the_last_copy_is_bonded": "C to 3 Mo; C to 4 Mo", "the_last_copy's_wavenumbers_cm-1": "286 362 449 546 569 767 939 1130 2996", "structure_Å": "C 4.26 7.89 0.91; C 3.83 9.08 1.43; H 3.49 9.22 2.46; C 0.28 2.30 0.91; C -0.15 3.49 1.43; H -0.50 3.63 2.46; C 7.96 5.64 1.14; C 6.62 5.96 1.21; H 6.01 5.98 2.12; C 5.47 3.41 0.06; C 6.80 2.98 0.40; H 6.99 2.61 1.42; C 7.31 8.57 1.88; C 6.54 9.33 2.53; H 6.18 9.89 3.38; C 3.98 0.06 1.14; C 2.63 0.38 1.21; H 2.03 0.39 2.12; C 9.21 -0.14 0.11; C 7.96 0.22 0.71; H 7.98 0.87 1.60; C 3.23 5.45 0.11; C 1.99 5.81 0.71; H 2.01 6.46 1.60; C 3.33 2.98 1.88; C 2.56 3.74 2.53; H 2.20 4.30 3.38; C -0.50 8.99 0.05; C 0.82 8.57 0.40; H 1.02 8.20 1.42"}}, {"copies": 12, "per_nm²": 10.8, "each_further_copy_eV": {"rev-vdW-DF2": 4.29, "r²SCAN+rVV10": 4.68, "optB88-vdW": 4.17, "RPBE": 5.01, "range": "0.84 eV, 19% of their mean size (0.51 eV without RPBE)", "signs": "agree"}, "mean_of_all_copies_eV": {"rev-vdW-DF2": 2.29, "r²SCAN+rVV10": 2.55, "optB88-vdW": 2.34, "RPBE": 3.06}, "in_rev-vdW-DF2": {"copies_by_their_bonds": {"C to 3 Mo; C to 4 Mo": 4, "C to 1 Mo; C to 2 Mo": 3, "C to 3 Mo (×2)": 2, "C to 2 Mo; C to 3 Mo": 2, "C to 2 Mo": 1}, "bonds_to_the_slab_Å": {"C–Mo": "1.97 to 2.53"}, "to_the_nearest_other_copy_Å": "2.46 to 2.88", "mean_bader_charge_e": -0.96, "work_function_eV": 3.71, "largest_move_of_a_slab_atom_Å": 0.54, "the_last_copy_is_bonded": "C to 1 Mo; C to 2 Mo", "the_last_copy's_wavenumbers_cm-1": "138 182 336 382 481 525 739 1817 3323", "structure_Å": "C 3.23 5.36 0.10; C 2.05 5.78 0.77; H 2.17 6.42 1.66; C 4.19 7.97 0.92; C 3.80 9.20 1.39; H 3.44 9.38 2.42; C 7.24 8.58 1.95; C 6.48 9.37 2.56; H 6.09 9.98 3.36; C 9.22 -0.20 0.07; C 8.03 0.21 0.74; H 8.14 0.83 1.64; C 0.16 2.39 0.87; C -0.22 3.60 1.39; H -0.62 3.74 2.41; C 3.28 2.85 1.97; C 2.50 3.66 2.57; H 2.14 4.19 3.44; C 5.58 0.96 1.96; C 5.81 1.26 3.14; H 5.96 1.55 4.16; C 6.63 6.15 1.20; C 5.54 5.47 1.40; H 5.03 4.79 2.07; C 5.48 3.28 0.07; C 6.87 3.02 0.35; H 7.10 2.59 1.33; C -0.46 9.00 0.05; C 0.90 8.64 0.36; H 1.12 8.22 1.35; C 2.07 0.47 1.00; C 3.13 0.02 1.59; H 3.46 -0.55 2.45; C 9.51 6.43 1.86; C 9.14 7.24 2.75; H 8.99 7.80 3.65"}}, {"copies": 13, "per_nm²": 11.7, "each_further_copy_eV": {"rev-vdW-DF2": 5.62, "r²SCAN+rVV10": 6.1, "optB88-vdW": 5.77, "RPBE": 6.72, "range": "1.10 eV, 18% of their mean size (0.48 eV without RPBE)", "signs": "agree"}, "mean_of_all_copies_eV": {"rev-vdW-DF2": 2.55, "r²SCAN+rVV10": 2.82, "optB88-vdW": 2.6, "RPBE": 3.34}, "in_rev-vdW-DF2": {"copies_by_their_bonds": {"C to 3 Mo; C to 4 Mo": 3, "C to 3 Mo (×2)": 3, "C to 1 Mo; C to 2 Mo": 3, "C to 2 Mo; C to 3 Mo": 2, "C to 1 Mo": 1, "C to 2 Mo; C to 4 Mo": 1}, "bonds_to_the_slab_Å": {"C–Mo": "1.94 to 2.52"}, "to_the_nearest_other_copy_Å": "2.33 to 2.69", "mean_bader_charge_e": -0.9, "work_function_eV": 3.98, "largest_move_of_a_slab_atom_Å": 0.51, "the_last_copy_is_bonded": "C to 2 Mo; C to 3 Mo", "the_last_copy's_wavenumbers_cm-1": "332 367 409 480 522 727 837 1526 3165", "structure_Å": "C 6.11 0.45 2.48; C 6.34 0.62 3.68; H 6.51 0.81 4.72; C 5.45 3.30 0.08; C 6.79 3.04 0.44; H 7.03 2.62 1.42; C 1.44 7.27 0.15; C 0.33 7.41 0.97; H 0.28 8.02 1.87; C -0.79 9.31 0.02; C -0.54 10.45 0.80; H -0.40 10.44 1.89; C 1.92 11.21 1.13; C 2.06 9.85 1.17; H 1.80 9.24 2.04; C 9.17 -0.17 0.00; C 8.02 0.26 0.72; H 8.22 0.88 1.60; C 4.41 7.86 0.95; C 4.17 8.99 1.64; H 3.94 9.15 2.70; C 7.96 5.55 1.16; C 6.70 6.04 1.26; H 6.09 6.12 2.16; C 7.39 8.57 1.86; C 6.72 9.38 2.53; H 6.31 10.03 3.29; C 1.02 4.57 2.01; C 0.36 5.37 2.71; H -0.07 5.92 3.52; C 2.94 5.10 0.23; C 4.14 5.35 0.76; H 4.49 4.94 1.71; C 3.05 3.02 1.94; C 3.95 2.63 2.71; H 4.67 2.29 3.43; C -0.24 2.36 0.94; C 0.74 1.81 1.63; H 0.97 1.38 2.59"}}, {"copies": 14, "per_nm²": 12.6, "mean_of_all_copies_eV": {"rev-vdW-DF2": 2.81, "r²SCAN+rVV10": 3.11, "optB88-vdW": 2.82, "RPBE": 3.56}, "in_rev-vdW-DF2": {"copies_by_their_bonds": {"C to 2 Mo; C to 5 Mo": 2, "C to 3 Mo; C to 4 Mo": 2, "C to 2 Mo; C to 3 Mo": 2, "C to 1 Mo; C to 2 Mo": 2, "C to 1 Mo": 2, "C to 1 Mo; C to 3 Mo": 1, "C to 3 Mo; C to 5 Mo": 1, "C to 2 Mo; C to 4 Mo": 1, "C to 2 Mo": 1}, "bonds_to_the_slab_Å": {"C–Mo": "1.96 to 2.64"}, "to_the_nearest_other_copy_Å": "2.38 to 2.81", "mean_bader_charge_e": -0.88, "work_function_eV": 4.15, "largest_move_of_a_slab_atom_Å": 1.6, "the_last_copy_is_bonded": "C to 1 Mo", "the_last_copy's_wavenumbers_cm-1": "97 131 310 379 383 533 615 1940 3353", "structure_Å": "C 4.52 9.55 1.76; C 3.40 9.12 2.17; H 2.61 9.02 2.90; C 9.01 0.70 0.21; C 8.66 0.64 1.54; H 9.19 0.98 2.42; C 1.60 8.27 -0.75; C 0.92 7.25 0.15; H 0.99 7.56 1.19; C 3.31 5.47 0.08; C 3.39 6.76 0.63; H 2.98 6.94 1.63; C 6.17 5.80 0.88; C 5.73 6.90 1.49; H 5.27 7.18 2.44; C 1.63 1.66 1.17; C 2.40 2.03 2.12; H 2.66 2.11 3.17; C 7.15 2.84 0.38; C 8.08 3.74 0.97; H 8.18 3.77 2.06; C 2.51 10.94 0.52; C 2.69 11.70 1.69; H 2.31 11.56 2.70; C 0.86 4.98 1.84; C 1.80 4.74 2.63; H 2.42 4.71 3.50; C -1.25 9.21 0.30; C -0.48 10.24 0.83; H -0.50 10.52 1.89; C 4.05 3.63 1.50; C 4.98 3.80 2.30; H 5.81 3.88 2.98; C 6.80 9.74 2.89; C 7.02 9.82 4.10; H 7.21 9.91 5.15; C 8.84 6.43 1.82; C 8.31 7.23 2.60; H 7.96 7.84 3.43; C 6.75 1.50 2.93; C 6.89 1.79 4.12; H 7.02 2.02 5.16"}}], "denser_layers": "The search stopped once further copies bound over 3.5 eV more weakly than a lone one on PET-MAD. Beyond 12 in the cell further copies bind over 3.5 eV more weakly than a lone one in rev-vdW-DF2, so those rows are forced packings. A real layer may saturate well before that, or take up more by rebuilding the face further.", "whether_the_methods_agree_on_further_copies": {"margin_eV": 0.05, "on_each_member's_sign": {"agree": 9, "disagree": 0}, "on_each_pair's_order": {"agree": 33, "disagree": 0, "too_close_to_tell": 3}}, "doubts": ["Some of these results are doubtful; see the notes after them."], "notes_on_the_results": {"doubts": ["With 14 in the cell, atoms of the slab move by up to 1.6 Å, which the listed structures don't show. So those energies include a lifting of atoms or a rebuilding of the face, which wasn't searched for itself. They can lie several eV a cell above the lowest, so no further copy's energy is listed between such a row and the next."]}, "run_times": ["a search for a fragment's layers with the learned potential PET-MAD (108 atoms): 3,663 s on 16 vCPUs (AMD EPYC).", "anneals by molecular dynamics, and relaxations with a learned potential, and not DFT, 10 runs (69 to 108 atoms): 98 to 123 s each on one shared H100.", "relaxations with a learned potential, and not DFT, 10 runs (69 to 108 atoms): 1 to 3 s each on one shared H100.", "rev-vdW-DF2 relaxation of a slab in our DFT code, 40 runs (66 to 108 atoms): 29 to 397 s each on 16 vCPUs (AMD EPYC).", "rev-vdW-DF2 single point on a slab in our DFT code, with a search for lower electronic states, 12 runs (66 to 108 atoms): 27 to 634 s each on 16 vCPUs (AMD EPYC).", "r²SCAN+rVV10 single point on a slab in our DFT code, with a search for lower electronic states, 11 runs (66 to 108 atoms): 170 to 301 s each on 16 vCPUs (AMD EPYC).", "optB88-vdW single point on a slab in our DFT code, with a search for lower electronic states, 11 runs (66 to 108 atoms): 40 to 114 s each on 16 vCPUs (AMD EPYC).", "RPBE single point on a slab in our DFT code, with a search for lower electronic states, 11 runs (66 to 108 atoms): 35 to 98 s each on 16 vCPUs (AMD EPYC).", "rev-vdW-DF2 force constants of an adsorbate by finite differences in our DFT code, 10 runs (69 to 108 atoms): 334 to 550 s each on 16 vCPUs (AMD EPYC)."]}